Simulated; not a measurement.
{"formula": "YAlO3", "space_group": "Pnma", "property": "the electronic and static permittivities, Born charges and optical vibrations at Γ", "method": {"name": "the dielectric response, starting from the crystal as relaxed in PBE0", "program": "our DFT code", "run_in": "PBE0", "as_run": ["Our DFT code calculated the response to a field and the vibrations at Γ by perturbation theory in PBE0, for the relaxed crystal. The force constants come from a coarser k-mesh than usual, and are corrected by the change that r²SCAN shows between the two."], "by_quantity": ["birefringence: PBE0, of the electrons alone, at long wavelengths; in size", "refractive index: PBE0, of the electrons alone, at long wavelengths"], "in_general": "Perturbation theory gives the electronic permittivity and, except in most magnets, the Born charges. Where it can't take the ground state's functional, another stands in. Harmonic vibrations give the ions' part. Against measurements, r²SCAN's electronic permittivity was typically 5% off (HSE06's 2%), at worst 31% high or 66% low, and the top frequency 3%. Across 120 crystals, r²SCAN's static permittivity was typically 4% off below 20, and 21% above. Our DFT code gives the electrons' response and force constants. A repeat uses VASP. Our own scripts take slopes where runs give only forces or Berry phases, impose symmetry and sum rules, find the modes, and apply Gonze and Lee's formulas."}, "notes": ["Our DFT code calculated the response to a field and the vibrations at Γ by perturbation theory in PBE0, for the relaxed crystal. The force constants come from a coarser k-mesh than usual, and are corrected by the change that r²SCAN shows between the two."], "structure": {"cell": {"a": 5.328, "b": 7.36, "c": 5.167}, "sites": [["Y", "4c", 0.0547, 0.25, 0.4874], ["Al", "4a", 0, 0, 0], ["O", "4c", 0.4771, 0.25, 0.5854], ["O", "8d", 0.2056, 0.545, 0.7052]], "relaxed_in": "PBE0", "starting_structure": "a calculated one from the Materials Project"}, "values": {"electronic_permittivity": 3.69, "static_permittivity": 16.6, "refractive_index": 1.921, "birefringence": 0.025, "lowest_optical_vibration_at_Γ_in_cm⁻¹": 130, "highest_vibration_at_Γ_without_the_longitudinal_shift_in_cm⁻¹": 739, "highest_vibration_at_Γ_with_the_longitudinal_shift_in_cm⁻¹": 771}, "notes_on_the_results": {"notes": ["Electronic permittivity ε∞, with the ions held: 3.70 along a, 3.64 along b and 3.74 along c, with a mean of 3.69. Well below the gap and above the vibrations, the mean gives a refractive index of 1.921, and the birefringence is 0.025.", "Born charges in e, as means over directions: Y +3.84, Al +2.98, O1 −2.28 (principal values −2.52, −2.35 and −1.97), O2 −2.27.", "Static permittivity, with the ions free and the cell held: 15.8 along a, 16.6 along b and 17.3 along c, with a mean of 16.6. Of the 12.9 that the ions add to the mean, 2.79 comes from the vibration at 221 cm⁻¹ (kinetic energy 54% O and 36% Y), 2.72 from that at 234 cm⁻¹ (45% O, 42% Y and 13% Al) and 2.10 from that at 256 cm⁻¹ (46% Y, 39% O and 15% Al). The lowest vibration that adds 0.1 or more is at 164 cm⁻¹ (83% Y and 13% Al), and adds 0.19. The polar vibrations' mean frequency, weighted by what each adds and taken over inverse squares, is 269 cm⁻¹.", "Optical vibrations at Γ, without the longitudinal shift, run from 130 to 739 cm⁻¹, and number 57. The lowest one's kinetic energy is 89% Y, and the highest one's 100% O. With the field that a long polar wave brings, the highest frequency in any direction is 771 cm⁻¹, and that vibration's kinetic energy is 62% O and 33% Al."]}, "run_times": {"this_calculation": ["Our DFT code, PBE0 DFPT Γ-point phonons with their ground state (20 atoms, 24 k-points): 8.2 min on 16 vCPUs (AMD EPYC).", "Our DFT code, r²SCAN DFPT Γ-point phonons with their ground state, 2 runs (20 atoms): 14 s (24 k-points) and 15 s (54 k-points) on 16 vCPUs (AMD EPYC).", "Our DFT code, PBE0 single point (20 atoms, 18 k-points): 7 s on 16 vCPUs (AMD EPYC).", "Our DFT code, PBE0 DFPT permittivity and Born charges with their ground state (20 atoms, 18 k-points): 1.9 min on 16 vCPUs (AMD EPYC).", "Together these used 2.9 vCPU-hours."]}}